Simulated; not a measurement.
{"formula": "PdCr2Se4", "space_group": "Fd-3m", "property": "magnetic ground state among collinear orders", "method": {"name": "r²SCAN", "program": "dft", "known_error": "On metals of V to Ni other than oxides and halides in our tests, it told rightly whether a magnet has a net moment or is an antiferromagnet in 82 of 96, made strong magnets' net moments 14% too large on average, and gave moments to 13 of 22 that have no magnetic order. Its competing phases and elements may have used any of our builds. Put on one zero, their energies agreed within 0.13 meV per atom in nine of ten, but about one magnetic run in fifty ended in another state."}, "notes": ["The moments are spins alone, and a site's is that within a sphere whose radius is about 0.4 of its atom's shortest bond.", "The polarisation is averaged over about 0.1 eV.", "Moments that are too large can reverse the polarisation's sign, as they do in iron.", "In our tests r²SCAN made most magnetic metals' net moments too large, a few by over half. A weak moment can be several times too large, and even a large one may not be real.", "Without a U, r²SCAN can turn an insulating sulfide or selenide with moments into a metal, as r²SCAN did GaV₄S₈ in our tests, though most such metals had no gap in HSE06 either."], "caution": "Some of these results are doubtful; see the notes after them.", "structure": {"origin_choice": 2, "cell": {"a": 10.507}, "sites": [["Pd", "8a", 0.125, 0.125, 0.125], ["Cr", "16d", 0.5, 0.5, 0.5], ["Se", "32e", 0.2606, 0.2606, 0.2606]], "relaxed_in": "r²SCAN", "starting_structure": "a calculated one from the Alexandria database"}, "values": {"magnetic_order": "ferrimagnetic", "kind_of_order_is_decided_in_this_method": true, "net_moment_μB_per_formula_unit": 5.06, "magnetisation_T": 0.41, "site_moments_μB": {"Pd": -0.34, "Cr": 2.85, "Se": -0.16}, "spin_polarisation_at_fermi_level_percent": 24, "list_of_orders": [{"order": "parallel spins on Cr with Pd opposed", "energy_meV_per_magnetic_atom": 0}, {"order": "spins opposed in 1/4 of the Cr–Cr pairs at 3.71 Å and half at 6.43 Å", "energy_meV_per_magnetic_atom": 42}, {"order": "spins opposed in 1/3 of the Cr–Cr pairs at 3.71 Å and 2/3 at 6.43 Å", "energy_meV_per_magnetic_atom": 51}, {"order": "spins opposed in 2/3 of the Cr–Cr pairs at 3.71 Å and 1/3 at 6.43 Å", "energy_meV_per_magnetic_atom": 85}]}, "ground_state": {"method": "r²SCAN", "program": "dft", "energy_above_hull_meV_per_atom": 72}, "notes_on_the_results": {"notes": ["By their coarse meshes of k-points, the list's energies can be several meV off.", "This is the lowest state found from six collinear starts. The list's distances and energies, per Cr, are from rougher runs with fewer k-points, on the structure relaxed from parallel spins. With the two compared states relaxed and with the full k-points, the best other state whose large spins aren't parallel lies 39 meV per Cr higher. The list leaves out further states, from +86 up."]}}